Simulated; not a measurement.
{"formula": "Sr10Bi3Sb3", "space_group": "P-62m", "property": "a calculation that gave no result", "of": {"calculation": "magnetocrystalline anisotropy", "settings": {"functional": "r2SCAN", "self-consistent": false}}, "method": {"name": "magnetocrystalline anisotropy, for the crystal as relaxed in r²SCAN+rVV10", "program": "dft"}, "caution": "The crystal's structure or ground state is in some doubt; see the notes after the results.", "structure": {"cell": {"a": 9.597, "c": 7.429}, "sites": [["Sr", "3f", 0.2523, 0, 0], ["Sr", "3g", 0.7472, 0, 0.5], ["Sr", "4h", "1/3", "2/3", 0.2526], ["Bi", "3f", 0.6096, 0, 0], ["Sb", "3g", 0.3898, 0, 0.5]], "relaxed_in": "r²SCAN+rVV10", "starting_structure": "a calculated one from the Alexandria database"}, "ground_state": {"method": "r²SCAN+rVV10", "program": "dft", "energy_above_hull_meV_per_atom": 2, "magnetic_order": "ferromagnetic", "kind_of_order_is_decided_in_this_method": false}, "notes_on_the_results": {"notes": ["The anisotropy is not settled, since the spins' response to spin–orbit coupling could not be solved.", "The remaining notes are on the crystal's structure and ground state.", "The magnetic order is undecided, since a rougher run with opposed spins, which are slight within the atomic spheres, ended near or below parallel spins and wasn't followed up. DFT often gives a metal weak moments that the real one lacks, so this one's may not be real."]}, "run_times": {"this_calculation": ["r²SCAN single point with force-theorem magnetic anisotropy, stopped by an error (16 atoms, 80 k-points, spin-polarised): 3.0 min on 16 vCPUs (AMD EPYC)."]}}